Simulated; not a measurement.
{"formula": "CaLa5In6", "space_group": "Cmmm", "property": "electric field gradients and quadrupole couplings", "method": {"name": "r²SCAN", "program": "dft", "known_error": "In our tests on 74 crystals, 83 quadrupole couplings of various elements lay typically 10% from the measured ones, and within 25% four times in five, though small ones can be far off."}, "notes": ["The gradients are for atoms at rest. Vzz is the tensor's principal value of largest size. A coupling is the size of eQVzz/h, for the isotope's tabulated quadrupole moment Q (Stone, IAEA, INDC(NDS)-0833, 2021). A site's number counts its element's sites in the structure's order.", "Spin–orbit coupling is left out, which can move the gradients at and beside In. In our tests it moved some heavy elements' by next to nothing, and Bi's in Bi₂Se₃ by over half."], "caution": "Some of these results are doubtful; see the notes after them.", "values": {"sites": {"Ca": {"Vzz_1e21_V_per_m2": -0.26, "asymmetry": 0.12, "isotope": "43Ca", "quadrupole_coupling_size_MHz": 0.255, "highest_NQR_line_MHz": 0.055}, "La1": {"Vzz_1e21_V_per_m2": -2.38, "asymmetry": 0.64, "isotope": "139La", "quadrupole_coupling_size_MHz": 11.9, "highest_NQR_line_MHz": 2.44}, "La2": {"Vzz_1e21_V_per_m2": -0.89, "asymmetry": 0.16, "isotope": "139La", "quadrupole_coupling_size_MHz": 4.43, "highest_NQR_line_MHz": 0.947}, "La3": {"Vzz_1e21_V_per_m2": -1.68, "asymmetry": 0.82, "isotope": "139La", "quadrupole_coupling_size_MHz": 8.36, "highest_NQR_line_MHz": 1.66}, "In1": {"Vzz_1e21_V_per_m2": 2.64, "asymmetry": 0.45, "Vzz_axis": "along a", "isotope": "115In", "quadrupole_coupling_size_MHz": 49.3, "highest_NQR_line_MHz": 8.08}, "In2": {"Vzz_1e21_V_per_m2": 1.19, "asymmetry": 0.64, "Vzz_axis": "along b", "isotope": "115In", "quadrupole_coupling_size_MHz": 22.2, "highest_NQR_line_MHz": 3.57}}}, "structure": {"cell": {"a": 5.549, "b": 16.69, "c": 7.929}, "sites": [["Ca", "2a", 0, 0, 0], ["La", "2d", 0, 0, 0.5], ["La", "4i", 0, 0.3373, 0], ["La", "4j", 0, 0.33, 0.5], ["In", "4l", 0, 0.5, 0.2492], ["In", "8n", 0, 0.1637, 0.244]], "relaxed_in": "r²SCAN", "starting_structure": "a calculated one from the Alexandria database"}, "ground_state": {"method": "r²SCAN", "program": "dft", "energy_above_hull_meV_per_atom": 14, "magnetic_order": "none"}, "notes_on_the_results": {"notes": ["At In2, a coarser mesh of k-points changes the gradient by 6%.", "By Löwdin's projections, In1's p orbital along the axis of Vzz holds 0.73 electrons, and the two across it 0.73 each on average; In2's p orbital along the axis of Vzz holds 0.73 electrons, and the two across it 0.73 each on average. These counts move charge from anions to cations, so they compare only between sites with like neighbours, and to about 0.03 electron. In our tests an imbalance of under 0.2 electron followed the gradient poorly.", "At Ca, La1, La2 and La3, a coarser mesh of k-points may change the gradient by up to a quarter, or by 0.04 × 10²¹ V/m² where it is small.", "Where the asymmetry is near 1, Vzz's sign and axis say little."]}, "run_times": {"this_property": ["r²SCAN single point with electric field gradients, 2 runs (12 atoms): 13 s (300 k-points) and 22 s (540 k-points) on 16 vCPUs (AMD EPYC).", "r²SCAN single point (12 atoms, 300 k-points): 21 s on 16 vCPUs (AMD EPYC).", "Together these used 15 vCPU-minutes."]}}